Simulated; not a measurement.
{"formula": "AgMgCo2F8", "space_group": "Amm2", "property": "magnetic ground state among collinear orders", "method": {"name": "r²SCAN+U (U = 2.3 eV on Co)", "program": "dft", "known_error": "On oxides and halides with a U in our tests, it told rightly whether a magnet has a net moment or is an antiferromagnet in 158 of 184, missed measured ordered moments by 0.3 μB on average, and gave an order to 10 of 11 that really have none. Its competing phases and elements may have used any of our builds. Put on one zero, their energies agreed within 0.13 meV per atom in nine of ten, but about one magnetic run in fifty ended in another state."}, "notes": ["The moments are spins alone, and a site's is that within a sphere whose radius is about 0.4 of its atom's shortest bond.", "A label such as F3 counts that element's sites, in the structure's order.", "With a U, an order of the d orbitals can distort a crystal far more than it really does."], "caution": "Some of these results are doubtful; see the notes after them.", "structure": {"cell": {"a": 6.513, "b": 6.692, "c": 6.7}, "sites": [["Ag", "2a", 0, 0, 0], ["Mg", "2b", 0.5, 0, 0.0021], ["Co", "4c", 0.2604, 0, 0.5017], ["F", "4c", 0.2803, 0, 0.2069], ["F", "4c", 0.2802, 0, 0.7969], ["F", "4d", 0, 0.1843, 0.5061], ["F", "4e", 0.5, 0.201, 0.5]], "relaxed_in": "r²SCAN+U (U = 2.3 eV on Co)", "starting_structure": "a calculated one from the Alexandria database"}, "values": {"magnetic_order": "antiferromagnetic", "kind_of_order_is_decided_in_this_method": true, "net_moment_μB_per_formula_unit": 0.0, "site_moments_μB": {"Ag": [0.49, -0.49], "Co": [2.69, -2.69], "F3": [0.15, -0.15]}, "list_of_orders": [{"order": "the ground state's order (spins opposed in all of the Co–Co pairs at 3.13 Å, none at 3.39 Å, half of the Ag–Co pairs at 3.75 Å and all of the Ag–Ag pairs at 4.73 Å)", "energy_meV_per_magnetic_atom": -6.7}, {"order": "spins opposed in none of the Co–Co pairs at 3.13 Å, none at 3.39 Å, half of the Ag–Co pairs at 3.75 Å and all of the Ag–Ag pairs at 4.73 Å", "energy_meV_per_magnetic_atom": -6.2}, {"order": "spins opposed in all of the Co–Co pairs at 3.13 Å, none at 3.39 Å, none of the Ag–Co pairs at 3.75 Å and none of the Ag–Ag pairs at 4.73 Å", "energy_meV_per_magnetic_atom": -0.5}, {"order": "parallel spins", "energy_meV_per_magnetic_atom": 0}, {"order": "Ag opposed to Co (spins opposed in none of the Co–Co pairs at 3.13 Å, none at 3.39 Å, all of the Ag–Co pairs at 3.75 Å and none of the Ag–Ag pairs at 4.73 Å)", "energy_meV_per_magnetic_atom": 15.6}]}, "ground_state": {"method": "r²SCAN+U", "program": "dft", "energy_above_hull_meV_per_atom": 43}, "notes_on_the_results": {"notes": ["By their coarse meshes of k-points, the list's energies can be several meV off.", "The crystal's structure is within 0.1 Å of space group Cmmm.", "The crystal's relaxation began in space group Cmmm with 12 atoms in the primitive cell, and didn't keep that symmetry.", "Spins are opposed in all of the Co–Co pairs at 3.12 Å and in none at 3.39 Å.", "This is the lowest state found from 19 collinear starts. The list's distances and energies, per Ag or Co atom, are from rougher runs with fewer k-points, on the structure relaxed from parallel spins. With the two compared states relaxed and with the full k-points, this state lies 6.9 meV per Ag or Co atom below parallel spins. The list leaves out further states, from +0.9 up. In the list, the state at +15.6 is a metal.", "The electrons with a U may settle in several states, and this is the lowest that a search found in this cell. The orbitals with a U have less symmetry than the starting structure, and the atoms were free to follow.", "The crystal has moments on Ag, which has no U, and in our tests on such compounds the gap in r²SCAN+U was typically a third of HSE06's."]}}